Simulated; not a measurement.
{"formula": "WMoNiRu", "space_group": "Pmmm", "property": "plasma frequency and Fermi velocity", "method": {"name": "r²SCAN", "program": "The DFT code and BoltzTraP2 26.3.1", "known_error": "In our tests on 28 metals, its plasma frequencies missed the measured ones by 13% in the median and were mostly too high, most of all in the magnets Fe and FeSn, at 1.7 and 2.6 times the measured."}, "notes": ["BoltzTraP2 interpolated the bands from 559 irreducible k-points. The sums over the Fermi surface are at 300 K, without spin–orbit coupling. The plasma frequency is Drude's, unscreened. All electrons are taken to have one mean free path λ, which isn't calculated. Correlations that make electrons heavier are left out."], "values": {"plasma_frequency_eV": 6.14, "rms_fermi_velocity_1e5_m_per_s": 5.61, "resistivity_times_mean_free_path_1e-16_ohm_m2": 8.37, "lowest_plasma_frequency_eV": 5.96, "highest_plasma_frequency_eV": 6.31, "resistivity_times_mean_free_path_along_best_axis_1e-16_ohm_m2": 7.89, "resistivity_times_mean_free_path_along_worst_axis_1e-16_ohm_m2": 8.67}, "structure": {"cell": {"a": 3.801, "b": 3.802, "c": 3.818}, "sites": [["W", "1a", 0, 0, 0], ["Mo", "1f", 0.5, 0.5, 0], ["Ni", "1g", 0, 0.5, 0.5], ["Ru", "1d", 0.5, 0, 0.5]], "relaxed_in": "r²SCAN", "starting_structure": "a calculated one from the Alexandria database"}, "ground_state": {"method": "r²SCAN", "program": "dft", "energy_above_hull_meV_per_atom": 56, "magnetic_order": "none"}, "notes_on_the_results": {"notes": ["The plasma frequency is 6.31 eV along b, 6.14 along a and 5.96 along c, with a root mean square of 6.14. On their own k-mesh, these sums have 0.63 states per eV and atom at the Fermi level.", "The resistivity times λ is 7.89 × 10⁻¹⁶ Ω m² along b, 8.60 along a and 8.67 along c, with a harmonic mean of 8.37."]}, "run_times": {"this_property": ["r²SCAN single point with band energies, 3 runs (4 atoms, 768 k-points): from 13 s (bands at 225 k-points) to 23 s (bands at 320 k-points) on 4 vCPUs (Intel Xeon), summing to 53 s.", "BoltzTraP2, band interpolation and Boltzmann transport, 2 runs (4 atoms, 6 bands): 10 s (559 irreducible k-points) and 14 s (225 irreducible k-points) on 4 vCPUs (AMD EPYC).", "Together these used 5.1 vCPU-minutes."]}}